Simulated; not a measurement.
{"step": "Si–H + HF → Si–F + H₂", "site": "a dangling bond on Si, backed by three Si", "place": "0.8 Å into the Si₀.₇₅Ge₀.₂₅ from interface 2, strained Si₀.₇₅Ge₀.₂₅(001) under SiO₂", "stack": "SiO₂ on strained Si₀.₇₅Ge₀.₂₅(001)", "series": ["a molecule that takes the H off one passivated site (at H110, a dangling bond on Si, backed by three Si) in a stack of SiO₂ on strained Si₀.₇₅Ge₀.₂₅(001), by the molecule", "the step X–H + HF → X–F + H₂ (X is the site's own atom), at the dangling bonds in a stack of SiO₂ on strained Si₀.₇₅Ge₀.₂₅(001)", "X–H + HF → X–F + H₂ (X is the site's own atom), at the dangling bond that H110 leaves in a stack of SiO₂ on Si(001) (model 3), and in stacks of the same bonding, by the channel's share of Ge"], "model": "The clean cell has 208 atoms and is 10.9 × 10.9 Å in the plane. It repeats 18 Å of Si₀.₇₅Ge₀.₂₅ and 12 Å of amorphous SiO₂, with no vacuum. In the plane the Si₀.₇₅Ge₀.₂₅ has r²SCAN's lattice constant of Si (a = 5.444 Å). The alloy is ordered, but its atoms that bond to the film's anions are all Si, and so are those that bear H. Its band edges are those of a 16-atom cell of another order, which in r²SCAN lay within 0.06 eV (about 10% of the gap) of the mean of six random 64-atom ones. The film is one small, fully bonded network of about 2.2 g/cm³, which stands in for the glass. The channel's atoms with one, two and three bonds to O number 2, 5 and 2 at interface 1, and 2, 5 and 0 at interface 2. The cell has the bonds of a model of SiO₂ on Si(001). That is one of 48 networks that were annealed by switching bonds under a model of springs, with six H atoms on chosen sorts of site. The learned potential PET-MAD relaxed the lowest, and r²SCAN chose among eight for a low energy, a clean gap, a small field in the channel and a usual density. The cell was aged until 47 anneals and pushes with PET-MAD proposed nothing that r²SCAN put 0.01 eV lower. r²SCAN then relaxed its atoms and its period. A real interface has many local structures, and this is only one. The disorder of so small a cell leaves a built-in field of about 0.5 V/nm in the film, in HSE06, which shifts its levels with depth. The alloy's order has two planes of pure Si and two of half Ge in turn, which a trend with depth will follow. The three planes beside interface 2 have no Ge.", "method": "Plane-wave PAW DFT in our DFT code, with waves that fade out about a cutoff of 510 eV and end at 561, the one k-point (¼, ¼, ¼) and 0.01 eV of Gaussian smearing. A model of springs sketched routes for this step, with its possible partners and the sides from which they meet. A learned potential followed those, and proposed 2 routes. The meta-GGA r²SCAN took a single point at each one's top, and relaxed the ends of each, with all atoms free in a fixed lattice. It ran a climbing-image nudged elastic band of five inner images on 2 of them, and the one with about the lowest top is given, with a preference for the named bonds and for low ends. The screened hybrid HSE06 then relaxed that route's ends and band again. The values in the double range-separated hybrid HISS are single points on HSE06's structures. The values in r²SCAN+rVV10 and the GGA RPBE are single points on r²SCAN's structures. The periodic images of each stage's fitted dipole are removed by this study's own model of layered dielectrics. Every functional's start, top and end were solved with a search for lower electronic states. This is one step at one site of one model, and another mechanism can be lower. The energies have no vibrations, tunnelling or temperature.", "known_errors": "Against 10 measured activation energies of H₂'s reaction with dangling bonds and of the H's loss, with zero-point terms, HSE06 was 0.35 eV off on average (16% of their size). That missed our marks, but beat predicting no change between like cases. The others' mean misses were: HISS 0.36 eV (17%), r²SCAN 0.39 eV (18%). At the Si and Ge of a channel, its barriers counted from H₂ in the gas were on average 0.33 eV too low (21%), and its energies to free an H atom 0.48 eV too high (18%). Some of the measured barriers count from H₂ dissolved in the oxide, which could move that first error by 0.1 eV (6%) either way. Those are all in Si, SiGe, SiC or SiO₂, and no other material's, passivant's or step's energy was checked. In 162 cases drawn at random, a wider search from another seed found a top over 0.1 eV lower in r²SCAN for 11, by up to 1.05 eV (65% of its barrier). In 124 cases, VASP's r²SCAN barrier on the same structures differed by 0.01 eV on average (0.9%). A site alone was relaxed once from the clean stack's structure, with no search for lower forms. ", "conventions": "The reaction energy is the end's less the start's. Each is this route's own local minimum, with the reactants or the products side by side, and their lowest form can lie well under it. Atoms keep their numbers in the clean stack, but for added ones and the site's own H, which follow those, and z runs across the layers. Each near atom is given in one periodic image, so a bond may cross the cell's edge. An IAO charge is an atom's charge in our DFT code's intrinsic atomic orbitals.", "bonds_in_HSE06": {"broken": ["Si7–H209", "F210–H211"], "formed": ["Si7–F210", "H209–H211"]}, "barrier_eV": {"HSE06": 1.51, "HISS": 1.66, "r²SCAN": 1.42, "r²SCAN+rVV10": 1.42, "RPBE": 1.3}, "reverse_barrier_eV": {"HSE06": 1.78, "HISS": 1.95, "r²SCAN": 1.77, "r²SCAN+rVV10": 1.77, "RPBE": 1.6}, "reaction_energy_eV": {"HSE06": -0.27, "HISS": -0.29, "r²SCAN": -0.35, "r²SCAN+rVV10": -0.35, "RPBE": -0.3}, "eV over the neutral passivated site alone and HF in the gas": {"start": {"HSE06": 0.15, "HISS": 0.1, "r²SCAN": -0.04, "r²SCAN+rVV10": -0.19, "RPBE": 0.5}, "top": {"HSE06": 1.66, "HISS": 1.76, "r²SCAN": 1.38, "r²SCAN+rVV10": 1.23, "RPBE": 1.8}, "end": {"HSE06": -0.12, "HISS": -0.19, "r²SCAN": -0.39, "r²SCAN+rVV10": -0.54, "RPBE": 0.2}}, "eV over the neutral passivated site alone and H₂ in the gas": {"start": {"HSE06": 0.87, "HISS": 0.86, "r²SCAN": 0.9, "r²SCAN+rVV10": 0.8, "RPBE": 1.17}, "top": {"HSE06": 2.38, "HISS": 2.52, "r²SCAN": 2.32, "r²SCAN+rVV10": 2.22, "RPBE": 2.47}, "end": {"HSE06": 0.6, "HISS": 0.57, "r²SCAN": 0.55, "r²SCAN+rVV10": 0.45, "RPBE": 0.87}}, "reaction_energy_between_the_separated_parts_eV": {"HSE06": -0.72, "HISS": -0.76, "r²SCAN": -0.94, "r²SCAN+rVV10": -0.99, "RPBE": -0.68}, "agreement_of_the_functionals": {"spread_of_the_barrier": "0.36 eV, or 24% of HSE06's barrier", "all_give_the_reaction_energy_one_sign": true}, "paths": {"HSE06": {"distance_along_it_angstrom": [0.0, 1.46, 3.08, 4.47, 5.97, 7.21, 8.65], "uncorrected_energy_eV": [0.0, 0.04, 0.46, 0.63, 1.51, 0.04, -0.27], "lengths_angstrom": {"Si7–H209": [1.48, 1.47, 1.48, 1.48, 1.65, 2.2, 2.45], "Si7–F210": [4.27, 3.35, 3.31, 2.95, 2.01, 1.63, 1.61], "H209–H211": [2.86, 2.45, 1.39, 1.37, 1.0, 0.75, 0.75], "F210–H211": [0.94, 0.95, 0.93, 0.93, 1.16, 2.01, 2.34]}}, "r²SCAN": {"distance_along_it_angstrom": [0.0, 1.76, 3.08, 4.7, 6.2, 7.39, 8.85], "uncorrected_energy_eV": [0.0, 0.11, 0.46, 0.62, 1.42, -0.01, -0.35], "lengths_angstrom": {"Si7–H209": [1.48, 1.47, 1.48, 1.49, 1.65, 2.22, 2.45], "Si7–F210": [4.33, 3.34, 3.33, 2.95, 2.04, 1.64, 1.62], "H209–H211": [2.88, 2.28, 1.42, 1.34, 1.0, 0.74, 0.74], "F210–H211": [0.95, 0.94, 0.94, 0.94, 1.16, 1.97, 2.35]}}}, "hydrogen's_vibrations_in_r²SCAN": {"moving_atoms_with_all_others_held": ["H209", "H211"], "harmonic_modes_per_cm": {"start": [570, 611, 661, 802, 2189, 3421], "top": ["856i", 446, 1040, 1200, 1725, 1901], "end": [288, 314, 451, 608, 763, 4344]}, "zero_point_energy_to_add_eV": {"barrier": {"H": -0.12, "D": -0.085}, "reverse_barrier": {"H": -0.028, "D": -0.02}, "reaction_energy": {"H": -0.092, "D": -0.065}}}, "rates": {"about": "Estimates as (kT/h) exp(−barrier/kT), with any zero-point term above, and with no entropy or tunnelling. They are for atoms that already lie as at that end, so the supply of a reactant isn't in them. A barrier under 0.15 eV has none, nor has a path with no top between its ends, or an end that is held or that lies over a dip. The isotope ratio is from the harmonic partition functions of the modes above. An error of 0.1 eV is a factor of 18 at 125 °C, and of 6 at 400 °C.", "forward at 125 °C": {"log10_per_second": {"HSE06": -4.7, "HISS": -6.6, "r²SCAN": -3.5, "r²SCAN+rVV10": -3.5, "RPBE": -2.0}, "spread_in_decades": 4.6, "rate_over_that_with_D_for_every_moving_H": 3.3}, "forward at 400 °C": {"log10_per_second": {"HSE06": 2.7, "HISS": 1.6, "r²SCAN": 3.4, "r²SCAN+rVV10": 3.4, "RPBE": 4.3}, "spread_in_decades": 2.7, "rate_over_that_with_D_for_every_moving_H": 2.3}, "reverse at 125 °C": {"log10_per_second": {"HSE06": -9.3, "HISS": -11.4, "r²SCAN": -9.1, "r²SCAN+rVV10": -9.1, "RPBE": -7.0}, "spread_in_decades": 4.4, "rate_over_that_with_D_for_every_moving_H": 2.2}, "reverse at 400 °C": {"log10_per_second": {"HSE06": 0.0, "HISS": -1.2, "r²SCAN": 0.1, "r²SCAN+rVV10": 0.1, "RPBE": 1.4}, "spread_in_decades": 2.6, "rate_over_that_with_D_for_every_moving_H": 2.0}}, "electrons_in_HSE06": {"gap of Si₀.₇₅Ge₀.₂₅, eV": 0.91, "start": {"iao_charges": {"H209": -0.07, "F210": -0.52, "H211": 0.45, "Si7": 0.1}}, "top": {"iao_charges": {"H209": -0.13, "F210": -0.51, "H211": 0.33, "Si7": 0.37}}, "end": {"iao_charges": {"H209": -0.05, "F210": -0.53, "H211": 0.08, "Si7": 0.61}}}, "ends_in_HSE06": {"start": [{"atom": "H209", "bonds_angstrom": {"Si7": 1.481}}, {"atom": "F210", "bonds_angstrom": {"H211": 0.941}}, {"atom": "H211", "bonds_angstrom": {"F210": 0.941}}, {"atom": "Si7", "bonds_angstrom": {"H209": 1.481, "Si15": 2.363, "Si16": 2.374, "Si8": 2.424}, "bond_angles_degrees": [104.1, 107.7, 108.0, 108.2, 113.0, 115.4]}], "end": [{"atom": "H209", "bonds_angstrom": {"H211": 0.746}}, {"atom": "F210", "bonds_angstrom": {"Si7": 1.613}}, {"atom": "H211", "bonds_angstrom": {"H209": 0.746}}, {"atom": "Si7", "bonds_angstrom": {"F210": 1.613, "Si15": 2.332, "Si16": 2.391, "Si8": 2.435}, "bond_angles_degrees": [101.6, 107.8, 107.9, 109.7, 110.8, 118.6]}]}, "near_atoms_in_HSE06_angstrom": {"start": {"H211": [1.61, 1.4, -1.11], "H209": [-0.36, -0.1, 0.33], "F210": [1.66, 1.12, -2.0], "Si7": [-0.09, 0.13, 1.76], "O186": [-0.53, -2.04, -1.23], "O146": [2.06, -1.47, -1.27], "O185": [1.87, 2.33, 0.18], "Si128": [-2.11, -1.97, -0.94], "Si8": [1.61, 1.86, 1.78], "O175": [-2.34, -2.06, 0.67], "Si116": [0.85, -2.23, -2.05], "O167": [-2.75, -0.58, -1.48], "O170": [-1.2, 2.74, -1.63], "O159": [-0.37, 0.9, -3.54], "Si16": [0.76, -1.73, 2.96], "Si15": [-1.98, 0.95, 2.93], "Si139": [3.37, -1.93, -0.44], "O194": [0.65, -1.57, -3.51], "Si140": [-1.32, 2.14, -3.14], "O156": [2.86, -3.01, 0.64], "O160": [4.16, -0.72, 0.28], "Si6": [1.88, -3.49, 1.85], "Si118": [0.45, -0.21, -4.37], "Si129": [2.95, 3.41, -0.45], "Si11": [3.44, 0.93, 2.97], "O199": [3.95, 2.65, -1.44], "Si24": [2.13, -0.45, 4.37], "Si23": [-0.71, 2.3, 4.39], "O176": [1.88, 0.39, -4.77], "Si3": [4.99, -0.17, 1.59], "O189": [2.21, 4.67, -1.16], "O195": [4.11, 1.32, -3.78]}, "top, those over 0.1 Å from the start": {"H211": [0.0, 0.0, 0.0], "H209": [0.69, -0.54, 0.49], "F210": [-0.92, 0.7, 0.1], "O146": [2.11, -1.41, -1.39], "O159": [-0.17, 0.95, -3.38], "O156": [2.77, -2.92, 0.6], "O199": [3.84, 2.52, -1.51], "O195": [4.13, 1.21, -3.79]}, "end, those over 0.1 Å from the start": {"H211": [1.73, -0.16, 0.14], "H209": [1.95, -0.35, 0.83], "F210": [-0.59, 0.13, 0.3], "Si7": [-0.2, 0.24, 1.86], "O186": [-0.42, -2.08, -1.22], "O146": [2.21, -1.49, -1.52], "O185": [1.78, 2.36, 0.23], "Si128": [-2.01, -1.98, -0.94], "Si116": [0.91, -2.28, -2.11], "O159": [-0.16, 0.92, -3.38], "Si15": [-2.07, 1.01, 3.01], "Si140": [-1.23, 2.12, -3.1], "O156": [2.74, -2.9, 0.59], "O160": [4.27, -0.75, 0.19], "Si129": [2.9, 3.32, -0.46], "O199": [3.83, 2.44, -1.45], "O195": [4.15, 1.22, -3.78]}}, "other_routes_in_r²SCAN": ["Its top lies 0.04 eV over the given one's."], "run_times": ["r²SCAN relaxation in our DFT code (208 atoms): 37 s on 16 vCPUs (AMD EPYC).", "r²SCAN single point with a search for lower states in our DFT code, 5 runs (208 to 210 atoms): 88 to 202 s each on 16 vCPUs (AMD EPYC, AMD EPYC 9755, Intel Xeon).", "sketches of the reaction's routes from a model of springs: 3 s on 2 vCPUs (AMD EPYC).", "searches for saddles and their ends with a learned potential, and not DFT (210 atoms): 33 s on one shared H100.", "r²SCAN single point in our DFT code, 2 runs (210 atoms): 46 to 53 s each on 16 vCPUs (Intel Xeon 6975P-C).", "r²SCAN relaxation of a reaction's end in our DFT code, 5 runs (208 to 210 atoms): 60 to 274 s each on 16 vCPUs (AMD EPYC, AMD EPYC 9755, Intel Xeon).", "r²SCAN elastic band in our DFT code, 2 runs (210 atoms): 1,446 to 1,573 s each on 16 vCPUs (Intel Xeon).", "HSE06 relaxation in our DFT code (208 atoms): 221 s on 16 vCPUs (AMD EPYC).", "HSE06 single point with a search for lower states in our DFT code, 5 runs (208 to 210 atoms): 29 to 34 s each on one H100.", "HSE06 relaxation of a reaction's end in our DFT code, 3 runs (208 to 210 atoms): 380 to 484 s each on 16 vCPUs (AMD EPYC, Intel Xeon, Intel Xeon Platinum 8375C).", "HSE06 elastic band in our DFT code (210 atoms): 3,131 s on 32 vCPUs (Intel Xeon).", "HISS single point with a search for lower states in our DFT code, 4 runs (208 to 210 atoms): 45 to 46 s each on one H100.", "HISS single point with a search for lower states in our DFT code (208 atoms): 58 s on one H200.", "RPBE single point with a search for lower states in our DFT code, 5 runs (208 to 210 atoms): 51 to 229 s each on 16 vCPUs (AMD EPYC, AMD EPYC 9755, Intel Xeon, Intel Xeon Platinum 8488C).", "r²SCAN+rVV10 single point with a search for lower states in our DFT code, 5 runs (208 to 210 atoms): 75 to 291 s each on 16 vCPUs (AMD EPYC, Intel Xeon, Intel Xeon 6975P-C).", "r²SCAN displacements of hydrogen in our DFT code, 3 runs (210 atoms): 265 to 598 s each on 16 vCPUs (AMD EPYC, AMD EPYC 9755, Intel Xeon)."]}